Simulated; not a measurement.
{"formula": "Cu2Mg(PO4)2", "space_group": "P1", "property": "magnetic ordering temperature, exchange couplings and magnons", "method": {"name": "r²SCAN+U (U = 3 eV on Cu) fit to collinear orders' energies, with a classical Monte Carlo", "program": "The DFT code and UppASD 6.0.2", "known_error": "Our tests had too few crystals with such spins to give its error."}, "notes": ["The couplings are from the energies of collinear orders, with the relaxed crystal held. 27 runs were made, in cells of up to 26 atoms. The k-meshes have 32 to 75 points.", "The magnons are from linear spin-wave theory without anisotropy.", "Without a U, this fit gave KCuF₃ five times its measured temperature, so with spins on Cu its temperatures may be far too high.", "The Curie–Weiss temperature is much rougher than an ordering temperature, and can have the wrong sign where couplings compete.", "A coupling's neighbours are the number of such pairs that an atom of its first site has, on average.", "With the same couplings, quantum spins S would have mean-field and Curie–Weiss temperatures (S + 1)/S times as large as these classical ones.", "With a U the couplings and magnons may still be too strong. Classical spins order too low, which can hide that in the temperature.", "An element's sites are numbered as they come in the structure.", "The remaining notes are on the crystal's structure and ground state.", "In our tests on ten oxides and oxychlorides of divalent Cu, the gap in r²SCAN with a U missed measured ones by 0.4 eV on average, and was from 1.0 too narrow to 0.4 too wide.", "r²SCAN+U can choose the wrong magnetic order, or give one to a crystal that really has none."], "structure": {"cell": {"a": 4.847, "b": 5.269, "c": 6.296, "alpha": 71.87, "beta": 87.07, "gamma": 68.68}, "sites": [["Cu", "1a", 0, 0, 0], ["Cu", "1a", 0.2823, 0.2273, 0.3097], ["Mg", "1a", 0.5661, 0.4753, 0.622], ["P", "1a", 0.6423, 0.5784, 0.0908], ["P", "1a", 0.9233, 0.8716, 0.5384], ["O", "1a", 0.0469, 0.0015, 0.3123], ["O", "1a", 0.132, 0.5687, 0.6522], ["O", "1a", 0.4336, 0.8825, 0.9731], ["O", "1a", 0.5182, 0.449, 0.3139], ["O", "1a", 0.6139, 0.87, 0.4871], ["O", "1a", 0.67, 0.382, 0.9461], ["O", "1a", 0.8935, 0.0722, 0.6808], ["O", "1a", 0.9507, 0.579, 0.1435]], "relaxed_in": "r²SCAN+U (U = 3 eV on Cu)", "starting_structure": "a calculated one from the Materials Project"}, "values": {"neel_temperature_K": 11, "mean_field_temperature_K": 21, "curie_weiss_temperature_K": -13, "model_keeps_the_order": true, "magnon_bandwidth_meV": 14, "fastest_magnon_speed_km_per_s": 4.0, "slowest_magnon_speed_km_per_s": 0.93, "mean_spins_with_what_they_induce_μB": {"Cu1": 1.0, "Cu2": 1.0}, "chief_couplings": [{"pair": "Cu1–Cu2", "distance_Å": 3.17, "neighbours": 1, "spins": "opposed", "J_meV": -1.18}, {"pair": "Cu1–Cu2", "distance_Å": 3.68, "neighbours": 1, "spins": "opposed", "J_meV": 0.33}, {"pair": "Cu1–Cu2", "distance_Å": 3.88, "neighbours": 1, "spins": "opposed", "J_meV": 0.05}, {"pair": "Cu1–Cu2", "distance_Å": 4.42, "neighbours": 1, "spins": "parallel", "J_meV": 0.08}, {"pair": "Cu1–Cu2", "distance_Å": 5.26, "neighbours": 1, "spins": "parallel", "J_meV": 0.04}, {"pair": "Cu1–Cu2", "distance_Å": 6.07, "neighbours": 1, "spins": "opposed", "J_meV": -2.5}, {"pair": "Cu1–Cu2", "distance_Å": 6.36, "neighbours": 1, "spins": "parallel", "J_meV": -0.02}, {"pair": "Cu1–Cu2", "distance_Å": 6.61, "neighbours": 1, "spins": "parallel", "J_meV": -0.01}, {"pair": "Cu1–Cu1", "distance_Å": 4.85, "neighbours": 2, "spins": "parallel", "J_meV": 0.09}, {"pair": "Cu1–Cu1", "distance_Å": 5.27, "neighbours": 2, "spins": "parallel", "J_meV": 0.03}, {"pair": "Cu1–Cu1", "distance_Å": 5.72, "neighbours": 2, "spins": "parallel", "J_meV": 0.26}, {"pair": "Cu1–Cu1", "distance_Å": 6.3, "neighbours": 2, "spins": "opposed", "J_meV": -1.13}, {"pair": "Cu2–Cu2", "distance_Å": 4.85, "neighbours": 2, "spins": "parallel", "J_meV": 0.55}, {"pair": "Cu2–Cu2", "distance_Å": 5.27, "neighbours": 2, "spins": "parallel", "J_meV": -0.05}]}, "ground_state": {"method": "r²SCAN+U", "program": "dft", "energy_above_hull_meV_per_atom": 0, "magnetic_order": "antiferromagnetic"}, "notes_on_the_results": {"notes": ["They are fitted to E = −Σ J e·e over pairs of unit vectors, so a positive J favours parallel spins. There are 16 couplings, out to 6.6 Å, which take in those of longer bonds. Of the couplings, 2 are too small to tell from none, and taken as none. The fit has no separate term for one bond within that reach. The fit misses the energies by 0.01 meV per spin, where those energies span 5.5 meV per spin.", "All of one atom's couplings add up to: Cu1 +6.40, Cu2 +4.38 meV. In such a sum each counts as positive where it favours this order. In the model, parallel spins lie 4.4 meV per spin above this order, with the structure held.", "In the model this order is stable against every small turn, so no spiral, canting or other order lies lower."]}, "run_times": {"this_property": ["r²SCAN+U single point, 25 runs (26 atoms, spin-polarised): from 13 s (36 k-points) to 32 s (45 k-points) on 16 vCPUs, summing to 7.3 min.", "r²SCAN+U single point, 2 runs (13 atoms, 75 k-points, spin-polarised): 26 to 28 s each on 4 vCPUs (AMD EPYC).", "UppASD, classical Heisenberg Monte Carlo temperature scan with the model's ground state and spin waves (4 spins and 28 couplings per cell, supercells of some thousands of spins): 21 s on 16 vCPUs (AMD EPYC).", "Together these used 2.1 vCPU-hours."]}}